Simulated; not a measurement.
{"formula": "NaBiZn2F8", "space_group": "Cmmm", "property": "refractive index and optical absorption", "method": {"name": "r²SCAN by independent particles, moved to HSE06's gap, without excitons, local fields, phonons or spin–orbit coupling", "program": "dft", "known_error": "In our tests on 54 crystals with direct gaps over 1.2 eV, it missed the refractive index measured below the gap by 3% on average, while Abbe numbers were about a quarter too high, and absorption near the edge was often only half the measured."}, "notes": ["The onsets share the error of HSE06's gap. In our tests on 56 compounds of Tl, Pb or Bi, HSE06 without spin–orbit coupling missed the measured gap by 0.5 eV on average, and was usually too wide.", "Coordinates of k are in the reciprocal axes of the conventional cell.", "The remaining notes are on the crystal's structure and ground state.", "Without spin–orbit coupling, the gap in r²SCAN of a compound of Pb, Bi or Po can be far wider than the real one, as it is in PbTe and Bi₂Te₃.", "With spin–orbit coupling a gap in r²SCAN is usually too narrow, so it needn't be nearer the real one than the gap without."], "caution": "Some of these results are doubtful; see the notes after them.", "values": {"refractive_index_at_long_wavelengths": 1.58, "electronic_permittivity": 2.49, "refractive_index_at_589_nm": 1.6, "refractive_index_at_589_nm_by_polarisation": {"along a": 1.6, "along b": 1.58, "along c": 1.61}, "birefringence_at_long_wavelengths": 0.028, "birefringence_at_589_nm": 0.028, "abbe_number": 44, "onset_of_direct_absorption_at_1_per_μm_eV": 6.17, "onset_above_band_gap_eV": 0.33, "onset_of_direct_absorption_at_10_per_μm_eV": 6.19, "direct_absorption_at_589_nm_per_μm": 0, "efficiency_of_an_ideal_solar_cell_0.5_μm_thick_by_direct_absorption_percent": 0.0}, "structure": {"cell": {"a": 7.029, "b": 7.126, "c": 6.615}, "sites": [["Na", "2a", 0, 0, 0], ["Bi", "2d", 0, 0, 0.5], ["Zn", "4l", 0, 0.5, 0.2311], ["F", "4i", 0, 0.3164, 0], ["F", "4j", 0, 0.3213, 0.5], ["F", "8o", 0.2181, 0, 0.2515]], "relaxed_in": "r²SCAN", "starting_structure": "a calculated one from the Alexandria database"}, "ground_state": {"method": "r²SCAN", "program": "dft", "energy_above_hull_meV_per_atom": 69, "magnetic_order": "none"}, "notes_on_the_results": {"notes": ["Every transition is moved up by 1.03 eV, which makes the least direct gap 6.17 eV, as in HSE06. The band gap in HSE06 is 5.84 eV, and without phonons nothing is absorbed between the two.", "The transition across r²SCAN's least direct gap, at a point near k = (0.33, 0.55, 0), is allowed: its Kane energy 2|p|²/m is 1.92 eV, as a mean over polarisations (2.0 along a, 3.8 along b and 0.00 along c).", "The polarisations' onsets lie close together: their spread, from where one reaches 1 per μm to where all do, is 0.07 eV.", "Up to 13 eV, the mean ε₂, smoothed by 0.1 eV, has 6 peaks, of which the lowest in energy and the most prominent are 1.6 at 6.4 eV, 2.4 at 8.2 eV, 2.2 at 8.7 eV and 1.8 at 9.5 eV.", "Spin–orbit coupling, which is left out, narrows the least direct gap by 0.86 eV, and may move the onsets by as much."]}, "run_times": {"this_property": ["HSE06 single point with band energies (12 atoms, 32 k-points, bands at 2 k-points): 14 s on 16 vCPUs (Intel Xeon).", "r²SCAN single point with independent-particle optics (12 atoms, 96 k-points, 48-point k-mesh for the optics, 89 bands, k·p interpolation between the k-points): 58 s on 4 vCPUs (Intel Xeon).", "r²SCAN single point with independent-particle optics (12 atoms, 96 k-points, 1 k-point for the optics, 24 empty bands): 21 s on 4 vCPUs (Intel Xeon).", "Together these used 9.0 vCPU-minutes."]}}